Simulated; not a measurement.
{"series": "Fluorite oxides with 1 La on cation sites and 1 P on cation sites, in a cell of 32 formula units, stress-free", "what_changes": "the host", "about": "These values are gathered from the members' own records, and the series may have further members that aren't given here. A pair of members is compared in the methods that have both. The methods disagree on it if two put it in opposite orders, each by more than any stated margin, and it's otherwise too close to tell if one is within that margin. Signs are counted likewise. A percentage is null where the mean size is within the margin. Agreement between methods doesn't show that they're right.", "quantities": [{"quantity": "the monoclinic (P2₁/c) phase's energy over the polar phase's, in meV per formula unit", "methods_and_checks": ["DFT, from structures that the learned potential PET-MAD proposed. Each semilocal functional has its own relaxations, and any other method is a single point on those of r²SCAN+rVV10. The nearest checks against measurements follow, for r²SCAN+rVV10. The tetragonal phase's energy over the monoclinic's at 0 K, against the heats of that change in hot HfO2 and ZrO2: 28% too high on 2 values (mark 30%); the change is 98% off. This missed our marks. Whether the dopants with which one lab found a high remanent polarisation (Y, La, Sr, Ba, Nd, Sm and Er) favour polar over monoclinic HfO2, at 6.25%, more than those with a low one (Al, Ga, In, Mg, Co and Ni): 42 of 42 pairs go the right way. This met our marks. The order within either group wasn't tested. Which way HfO2's phases move with more Y, Sr, Ba, Mg or Ce, against experiment: 5 of 6 go the right way. This met our marks. The wrong one is Mg's."], "members": [{"member": "Hf0.5Zr0.5O2", "r²SCAN+rVV10": -14.5, "r²SCAN": -31.7, "PBEsol": -32.6, "LDA": -19.6, "HSE06": -44.6}, {"member": "HfO2", "r²SCAN+rVV10": -27.5, "r²SCAN": -47.6, "PBEsol": -45.3, "LDA": -30.4, "HSE06": -60.4}], "agreement": {"margin": 2.0, "all methods": {"on_each_member's_sign": {"agree": 2, "disagree": 0}, "on_each_pair's_order": {"agree": 1, "disagree": 0}}, "r²SCAN against r²SCAN+rVV10": {"on_each_member's_sign": {"agree": 2, "disagree": 0}, "on_each_pair's_order": {"agree": 1, "disagree": 0}, "mean_difference": -18.6, "mean_absolute_difference_as_percent_of_the_mean_size": 88.8, "mean_absolute_difference_in_changes_between_members_as_percent_of_their_mean_size": 22.3}, "PBEsol against r²SCAN+rVV10": {"on_each_member's_sign": {"agree": 2, "disagree": 0}, "on_each_pair's_order": {"agree": 1, "disagree": 0}, "mean_difference": -17.9, "mean_absolute_difference_as_percent_of_the_mean_size": 85.5, "mean_absolute_difference_in_changes_between_members_as_percent_of_their_mean_size": 2.3}, "LDA against r²SCAN+rVV10": {"on_each_member's_sign": {"agree": 2, "disagree": 0}, "on_each_pair's_order": {"agree": 1, "disagree": 0}, "mean_difference": -4.0, "mean_absolute_difference_as_percent_of_the_mean_size": 19.0, "mean_absolute_difference_in_changes_between_members_as_percent_of_their_mean_size": 16.9}, "HSE06 against r²SCAN+rVV10": {"on_each_member's_sign": {"agree": 2, "disagree": 0}, "on_each_pair's_order": {"agree": 1, "disagree": 0}, "mean_difference": -31.5, "mean_absolute_difference_as_percent_of_the_mean_size": 150.0, "mean_absolute_difference_in_changes_between_members_as_percent_of_their_mean_size": 21.5}}}, {"quantity": "the tetragonal (P4₂/nmc) phase's energy over the polar phase's, in meV per formula unit", "methods_and_checks": ["DFT, from structures that the learned potential PET-MAD proposed. Each semilocal functional has its own relaxations, and any other method is a single point on those of r²SCAN+rVV10. The nearest checks against measurements follow, for r²SCAN+rVV10. The tetragonal phase's energy over the monoclinic's at 0 K, against the heats of that change in hot HfO2 and ZrO2: 28% too high on 2 values (mark 30%); the change is 98% off. This missed our marks. Whether the dopants with which one lab found a high remanent polarisation (Y, La, Sr, Ba, Nd, Sm and Er) favour polar over monoclinic HfO2, at 6.25%, more than those with a low one (Al, Ga, In, Mg, Co and Ni): 42 of 42 pairs go the right way. This met our marks. The order within either group wasn't tested. Which way HfO2's phases move with more Y, Sr, Ba, Mg or Ce, against experiment: 5 of 6 go the right way. This met our marks. The wrong one is Mg's."], "members": [{"member": "Hf0.5Zr0.5O2", "note": "A cell that was begun as the Pbcn phase ended nearest to the tetragonal one, 3.9 meV per formula unit lower in r²SCAN+rVV10, and isn't counted. Its own record lists a doubt. Of the Hf and Zr that could have eight bonds in the tetragonal cell, fewer keep them in r²SCAN (60%) than in r²SCAN+rVV10 (87%). So that cell has distorted there, and part of the difference between the functionals is one of structure.", "PBEsol": -24.8, "LDA": -37.1, "HSE06": -24.6}, {"member": "HfO2", "note": "Its own record lists a doubt. The cell that is listed as tetragonal is so only on average. It has distorted with the cell's own period, and only 63% of the Hf and Zr that could have eight bonds keep them. An undistorted tetragonal phase would lie higher.", "r²SCAN+rVV10": -12.7, "r²SCAN": -10.8, "PBEsol": -13.3, "LDA": -20.4, "HSE06": -15.0}]}, {"quantity": "the polar phase's gap, in eV", "methods_and_checks": ["DFT, from structures that the learned potential PET-MAD proposed. Each semilocal functional has its own relaxations, and any other method is a single point on those of r²SCAN+rVV10. The gap counts a defect's level. The nearest checks against measurements follow. The HSE06 gap, against a film of Hf0.5Zr0.5O2: 6% too high on 1 value (mark 10%). This met our marks."], "members": [{"member": "Hf0.5Zr0.5O2", "r²SCAN+rVV10": 4.28, "r²SCAN": 4.29, "PBEsol": 3.76, "LDA": 3.75, "HSE06": 5.41}, {"member": "HfO2", "r²SCAN+rVV10": 4.66, "r²SCAN": 4.69, "PBEsol": 4.09, "LDA": 4.04, "HSE06": 5.82}], "agreement": {"margin": 0.03, "all methods": {"on_each_member's_sign": {"agree": 2, "disagree": 0}, "on_each_pair's_order": {"agree": 1, "disagree": 0}}, "r²SCAN against r²SCAN+rVV10": {"on_each_member's_sign": {"agree": 2, "disagree": 0}, "on_each_pair's_order": {"agree": 1, "disagree": 0}, "mean_difference": 0.02, "mean_absolute_difference_as_percent_of_the_mean_size": 0.4, "mean_absolute_difference_in_changes_between_members_as_percent_of_their_mean_size": 5.3}, "PBEsol against r²SCAN+rVV10": {"on_each_member's_sign": {"agree": 2, "disagree": 0}, "on_each_pair's_order": {"agree": 1, "disagree": 0}, "mean_difference": -0.545, "mean_absolute_difference_as_percent_of_the_mean_size": 12.2, "mean_absolute_difference_in_changes_between_members_as_percent_of_their_mean_size": 13.2}, "LDA against r²SCAN+rVV10": {"on_each_member's_sign": {"agree": 2, "disagree": 0}, "on_each_pair's_order": {"agree": 1, "disagree": 0}, "mean_difference": -0.575, "mean_absolute_difference_as_percent_of_the_mean_size": 12.9, "mean_absolute_difference_in_changes_between_members_as_percent_of_their_mean_size": 23.7}, "HSE06 against r²SCAN+rVV10": {"on_each_member's_sign": {"agree": 2, "disagree": 0}, "on_each_pair's_order": {"agree": 1, "disagree": 0}, "mean_difference": 1.15, "mean_absolute_difference_as_percent_of_the_mean_size": 25.6, "mean_absolute_difference_in_changes_between_members_as_percent_of_their_mean_size": 7.9}}}, {"quantity": "the barrier to uniform reversal by the tetragonal structure, in meV per formula unit", "methods_and_checks": ["DFT, from structures that the learned potential PET-MAD proposed. Each semilocal functional has its own relaxations, and any other method is a single point on those of r²SCAN+rVV10. A barrier is its top over the starting state, so it leaves out the larger climb from any lower structure on the way. Barriers have no measured values. The nearest checks against measurements follow, for r²SCAN+rVV10. The steepest slope of a uniform reversal's energy against its polarisation, on the route where it's least, against the coercive fields along c of (111) HfO2 films with Ce, Y or Zr: 7.7 times as large on 5 values (mark 50%). This missed our marks. Films switch by nuclei and moving walls."], "members": [{"member": "Hf0.5Zr0.5O2", "note": "Its own record lists a doubt. In PBEsol, the top of the route by the tetragonal structure didn't settle, so it has no value there.", "r²SCAN+rVV10": 32.0, "r²SCAN": 32.8, "LDA": 27.3, "HSE06": 28.9}, {"member": "HfO2", "r²SCAN+rVV10": 37.9, "r²SCAN": 36.0, "PBEsol": 34.0, "LDA": 35.2, "HSE06": 34.1}], "agreement": {"margin": 2.0, "all methods": {"on_each_member's_sign": {"agree": 2, "disagree": 0}, "on_each_pair's_order": {"agree": 1, "disagree": 0}}, "r²SCAN against r²SCAN+rVV10": {"on_each_member's_sign": {"agree": 2, "disagree": 0}, "on_each_pair's_order": {"agree": 1, "disagree": 0}, "mean_difference": -0.55, "mean_absolute_difference_as_percent_of_the_mean_size": 3.9, "mean_absolute_difference_in_changes_between_members_as_percent_of_their_mean_size": 45.8}, "LDA against r²SCAN+rVV10": {"on_each_member's_sign": {"agree": 2, "disagree": 0}, "on_each_pair's_order": {"agree": 1, "disagree": 0}, "mean_difference": -3.7, "mean_absolute_difference_as_percent_of_the_mean_size": 10.6, "mean_absolute_difference_in_changes_between_members_as_percent_of_their_mean_size": 33.9}, "HSE06 against r²SCAN+rVV10": {"on_each_member's_sign": {"agree": 2, "disagree": 0}, "on_each_pair's_order": {"agree": 1, "disagree": 0}, "mean_difference": -3.45, "mean_absolute_difference_as_percent_of_the_mean_size": 9.9, "mean_absolute_difference_in_changes_between_members_as_percent_of_their_mean_size": 11.9}}}, {"quantity": "the barrier to uniform reversal across the cation planes, in meV per formula unit", "methods_and_checks": ["DFT, from structures that the learned potential PET-MAD proposed. Each semilocal functional has its own relaxations, and any other method is a single point on those of r²SCAN+rVV10. A barrier is its top over the starting state, so it leaves out the larger climb from any lower structure on the way. Barriers have no measured values. The nearest checks against measurements follow, for r²SCAN+rVV10. The steepest slope of a uniform reversal's energy against its polarisation, on the route where it's least, against the coercive fields along c of (111) HfO2 films with Ce, Y or Zr: 7.7 times as large on 5 values (mark 50%). This missed our marks. Films switch by nuclei and moving walls."], "members": [{"member": "Hf0.5Zr0.5O2", "r²SCAN+rVV10": 156.0, "r²SCAN": 166.6, "PBEsol": 153.3, "LDA": 151.3, "HSE06": 182.3}, {"member": "HfO2", "r²SCAN+rVV10": 171.4, "r²SCAN": 181.2, "PBEsol": 166.6, "LDA": 166.4, "HSE06": 194.2}], "agreement": {"margin": 2.0, "all methods": {"on_each_member's_sign": {"agree": 2, "disagree": 0}, "on_each_pair's_order": {"agree": 1, "disagree": 0}}, "r²SCAN against r²SCAN+rVV10": {"on_each_member's_sign": {"agree": 2, "disagree": 0}, "on_each_pair's_order": {"agree": 1, "disagree": 0}, "mean_difference": 10.2, "mean_absolute_difference_as_percent_of_the_mean_size": 6.2, "mean_absolute_difference_in_changes_between_members_as_percent_of_their_mean_size": 5.2}, "PBEsol against r²SCAN+rVV10": {"on_each_member's_sign": {"agree": 2, "disagree": 0}, "on_each_pair's_order": {"agree": 1, "disagree": 0}, "mean_difference": -3.75, "mean_absolute_difference_as_percent_of_the_mean_size": 2.3, "mean_absolute_difference_in_changes_between_members_as_percent_of_their_mean_size": 13.6}, "LDA against r²SCAN+rVV10": {"on_each_member's_sign": {"agree": 2, "disagree": 0}, "on_each_pair's_order": {"agree": 1, "disagree": 0}, "mean_difference": -4.85, "mean_absolute_difference_as_percent_of_the_mean_size": 3.0, "mean_absolute_difference_in_changes_between_members_as_percent_of_their_mean_size": 1.9}, "HSE06 against r²SCAN+rVV10": {"on_each_member's_sign": {"agree": 2, "disagree": 0}, "on_each_pair's_order": {"agree": 1, "disagree": 0}, "mean_difference": 24.5, "mean_absolute_difference_as_percent_of_the_mean_size": 15.0, "mean_absolute_difference_in_changes_between_members_as_percent_of_their_mean_size": 22.7}}}, {"quantity": "the barrier on the lowest free path found, in meV per formula unit", "methods_and_checks": ["DFT, from structures that the learned potential PET-MAD proposed. Each semilocal functional has its own relaxations, and any other method is a single point on those of r²SCAN+rVV10. A barrier is its top over the starting state, so it leaves out the larger climb from any lower structure on the way. On a free path the rows of atoms needn't reverse in step, so its barrier depends on the cell's size. The main method is r²SCAN+rVV10. The other methods have only the saddle that is highest in the main one. Barriers have no measured values. The nearest checks against measurements follow, for r²SCAN+rVV10. The steepest slope of a uniform reversal's energy against its polarisation, on the route where it's least, against the coercive fields along c of (111) HfO2 films with Ce, Y or Zr: 7.7 times as large on 5 values (mark 50%). This missed our marks. Films switch by nuclei and moving walls."], "members": [{"member": "Hf0.5Zr0.5O2", "note": "Its rows are in step at its top.", "r²SCAN+rVV10": 30.5, "r²SCAN": 31.1, "PBEsol": 24.1, "LDA": 22.8}, {"member": "HfO2", "r²SCAN+rVV10": 28.3, "r²SCAN": 29.1, "PBEsol": 22.1, "LDA": 19.6, "HSE06": 30.4}]}, {"quantity": "the polarisation that reverses by the tetragonal structure, in μC/cm²", "methods_and_checks": ["DFT, from structures that the learned potential PET-MAD proposed. Each semilocal functional has its own relaxations, and any other method is a single point on those of r²SCAN+rVV10. The nearest checks against measurements follow, for r²SCAN+rVV10. The polarisation by the tetragonal route, against spontaneous ones inferred from Y-doped HfO2 films: 12% off on 3 values (mark 20%). This met our marks. That polarisation, against √3 times the remanent one of (111) HfO2 films with Ce, Y or Zr: 2.1 times as large on 5 values (mark 20%); the changes are 46% off; 2 of 2 go the right way. This missed our marks. A remanent value counts only the part of a film that is polar and switches."], "members": [{"member": "Hf0.5Zr0.5O2", "r²SCAN+rVV10": 41.4, "r²SCAN": 39.6, "PBEsol": 42.1, "LDA": 44.1}, {"member": "HfO2", "r²SCAN+rVV10": 46.5, "r²SCAN": 44.4, "PBEsol": 46.8, "LDA": 49.4}], "agreement": {"margin": 0.3, "all methods": {"on_each_member's_sign": {"agree": 2, "disagree": 0}, "on_each_pair's_order": {"agree": 1, "disagree": 0}}, "r²SCAN against r²SCAN+rVV10": {"on_each_member's_sign": {"agree": 2, "disagree": 0}, "on_each_pair's_order": {"agree": 1, "disagree": 0}, "mean_difference": -1.95, "mean_absolute_difference_as_percent_of_the_mean_size": 4.4, "mean_absolute_difference_in_changes_between_members_as_percent_of_their_mean_size": 5.9}, "PBEsol against r²SCAN+rVV10": {"on_each_member's_sign": {"agree": 2, "disagree": 0}, "on_each_pair's_order": {"agree": 1, "disagree": 0}, "mean_difference": 0.5, "mean_absolute_difference_as_percent_of_the_mean_size": 1.1, "mean_absolute_difference_in_changes_between_members_as_percent_of_their_mean_size": 7.8}, "LDA against r²SCAN+rVV10": {"on_each_member's_sign": {"agree": 2, "disagree": 0}, "on_each_pair's_order": {"agree": 1, "disagree": 0}, "mean_difference": 2.8, "mean_absolute_difference_as_percent_of_the_mean_size": 6.4, "mean_absolute_difference_in_changes_between_members_as_percent_of_their_mean_size": 3.9}}}, {"quantity": "the polarisation that reverses across the cation planes, in μC/cm²", "methods_and_checks": ["DFT, from structures that the learned potential PET-MAD proposed. Each semilocal functional has its own relaxations, and any other method is a single point on those of r²SCAN+rVV10. The nearest checks against measurements follow, for r²SCAN+rVV10. The polarisation by the tetragonal route, against spontaneous ones inferred from Y-doped HfO2 films: 12% off on 3 values (mark 20%). This met our marks. That polarisation, against √3 times the remanent one of (111) HfO2 films with Ce, Y or Zr: 2.1 times as large on 5 values (mark 20%); the changes are 46% off; 2 of 2 go the right way. This missed our marks. A remanent value counts only the part of a film that is polar and switches."], "members": [{"member": "Hf0.5Zr0.5O2", "r²SCAN+rVV10": 73.0, "r²SCAN": 74.6, "PBEsol": 72.8, "LDA": 72.6}, {"member": "HfO2", "r²SCAN+rVV10": 73.5, "r²SCAN": 75.0, "PBEsol": 73.3, "LDA": 72.8}], "agreement": {"margin": 0.3, "all methods": {"on_each_member's_sign": {"agree": 2, "disagree": 0}, "on_each_pair's_order": {"agree": 0, "disagree": 0, "too_close_to_tell": 1}}, "r²SCAN against r²SCAN+rVV10": {"on_each_member's_sign": {"agree": 2, "disagree": 0}, "on_each_pair's_order": {"agree": 1, "disagree": 0}, "mean_difference": 1.55, "mean_absolute_difference_as_percent_of_the_mean_size": 2.1, "mean_absolute_difference_in_changes_between_members_as_percent_of_their_mean_size": 20.0}, "PBEsol against r²SCAN+rVV10": {"on_each_member's_sign": {"agree": 2, "disagree": 0}, "on_each_pair's_order": {"agree": 1, "disagree": 0}, "mean_difference": -0.2, "mean_absolute_difference_as_percent_of_the_mean_size": 0.3, "mean_absolute_difference_in_changes_between_members_as_percent_of_their_mean_size": 0.0}, "LDA against r²SCAN+rVV10": {"on_each_member's_sign": {"agree": 2, "disagree": 0}, "on_each_pair's_order": {"agree": 0, "disagree": 0, "too_close_to_tell": 1}, "mean_difference": -0.55, "mean_absolute_difference_as_percent_of_the_mean_size": 0.8, "mean_absolute_difference_in_changes_between_members_as_percent_of_their_mean_size": 60.0}}}]}